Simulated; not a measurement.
{"subject": "InGaZnO₄ with Sn on 6.25% of the Zn sites (7.7×10²⁰ cm⁻³)", "series": ["Dopants on 6.25% of the Zn sites of InGaZnO₄ (7.7×10²⁰ cm⁻³)", "Sn on Zn in InGaZnO₄"], "host": {"name": "InGaZnO₄", "space_group": "R3m", "conventional_vectors_ang": {"a": [-1.655, 2.867, 0.0], "b": [3.311, 0.0, 0.0], "c": [0.0, 0.0, -25.765]}, "about": "Its lattice was relaxed beforehand in our DFT code, with r²SCAN. It's a crystal with its Ga and Zn in separate layers. Real IGZO has those mixed, and in transistors is mostly amorphous.", "conduction_edge_at": "Γ", "valence_edge_at": "0.33 of the way from Γ to Z"}, "cell": {"about": "One neutral dopant in a periodic cell with the undoped lattice, so the dopants form an ordered array, all of them substitutional, with no pairs, clusters or compensating defects. It doesn't show whether so much can be dissolved, or how much of it would be active in a real sample. In particular, one neutral dopant can't form a negative DX centre by taking another's electron.", "formula": "Zn15In16Ga16O64Sn", "nearest_dopants_apart_ang": 11.5, "vectors_ang": [[-6.621, 3.823, 8.588], [6.621, 3.823, 8.588], [0.0, 7.646, -8.588]]}, "structure": {"method": "r²SCAN in VASP 6.6.1 (our patched build), on a k-mesh of 3×3×3, through Γ, with our own optimiser. PBEsol first relaxed 6 starts with no symmetry in a cell of 63 atoms: the dopant on its site, with its neighbours moved out or in, with a bond broken in either of two ways, and shaken. r²SCAN then relaxed the lowest few there, each with the symmetry that it nearly had, and the best once more with no symmetry and a bond stretched. That search was repeated in a cell of 28 atoms, where free electrons cost more, and its best form, if new, was tried too. The lowest, and up to five others that might be lower at this concentration, were then relaxed in this cell. A form with less symmetry is taken only if it's lower by about 0.03 eV. In r²SCAN, a dopant whose valence differs from the replaced atom's began with a moment, and unless one is given lost it, or was lower without it. A hybrid's own relaxation, which wasn't run, might trap a carrier that this leaves free.", "known_error": "The search can miss a lower form for a dopant with two or more spare electrons. ", "site": "Zn site, beside 4 O", "point_group": "3m", "keeps_the_site's_symmetry": true, "dopant's_move_ang": 0.03, "bonds_ang": ["O 2.038", "O 2.040", "O 2.040", "O 2.040"], "the_replaced_atom's_bonds_ang": ["O 1.969", "O 1.993", "O 1.993", "O 1.993"], "atoms_near_the_dopant_ang": ["Sn 0.000 0.000 0.000", "O 0.000 0.000 -2.038", "O 1.707 -0.986 0.523", "O -1.707 -0.986 0.523", "O 0.000 1.971 0.523", "O 0.000 0.000 2.341", "Ga 1.688 -0.974 2.576", "Ga -1.688 -0.974 2.576", "Ga 0.000 1.949 2.576", "Zn 1.710 2.920 -0.054", "Zn -1.674 -2.941 -0.054", "Zn -1.709 2.920 -0.054", "Zn -3.384 0.020 -0.054", "Zn 1.674 -2.941 -0.054", "Zn 3.384 0.020 -0.054", "In 1.682 -0.971 -3.127", "In -1.683 -0.971 -3.127", "In 0.000 1.943 -3.127", "O 0.000 -3.828 0.529", "O 1.648 2.859 -2.010", "O 3.315 1.914 0.529", "O -1.652 -2.857 -2.010", "O -1.648 2.859 -2.010", "O -3.300 -0.002 -2.010", "O -3.315 1.914 0.529", "O 1.652 -2.857 -2.010", "O 3.300 -0.002 -2.010", "O -1.660 -2.864 2.475", "O 1.650 2.870 2.475", "O -3.310 -0.006 2.475", "O -1.650 2.870 2.475", "O 1.660 -2.864 2.475", "O 3.310 -0.006 2.475"]}, "lattice_strain": {"method": "r²SCAN in VASP 6.6.1 (our patched build): the doped cell's stress, less the undoped cell's and corrected for the plane waves' cutoff and the forces left on its atoms, over the host's stiffness. This is the strain that would free the cell, to first order, averaged over the dopant's orientations. It includes the free carriers' own effect. The bands below are at the undoped lattice, and the gap's further change is the undoped host's under this strain, in r²SCAN.", "known_error": "Against measured lattices, for 17 dopants in Si, Ge, diamond, GaAs, GaSb and two oxides, the median error in the strain over the dopants' density was 0.25 Å³, or 9%, with every sign right, which passed our check. In those oxides, Nb's in SrTiO₃ was 1% too large, and Sn's in In₂O₃ 37% too small. It has no layered host.", "mean_linear_strain_percent": 0.35, "by_axis_percent": {"across c": 0.257, "along c": 0.535}, "linear_strain_over_the_dopants'_density_ang3": 4.56, "gap's_further_change_eV": -0.045}, "bands": {"method": "Each method is a self-consistent run in VASP 6.6.1 (our patched build) on the structure above, with a Gaussian smearing of 0.08 eV and no spin–orbit coupling. Our own script unfolds its orbitals by projecting them on the host's Bloch states. A doped cell's band edge is where most of the weight of the host's edge state has gone, so the dopant's own states may lie in the gap beyond it. Where the dopant splits degenerate states, an edge or valley is the mean of those that fold onto one k-point of the cell. Changes are from the same cell with no dopant, and an edge's own shift is against the mean potential at the cores of the host's atoms beyond the dopant's neighbours. A share on an atom is that of the weight within all the atoms' spheres. Carriers count as free where over half of their orbital (or 35%, if that gives a whole number of them) lies on the host's few states nearest the edge, or nearly all on its nearest dozen, and the edge itself holds some. Two filled orbitals that share one such state evenly count as one. The plane waves reach 430 eV, with the PAW files Ga_d_GW, In_d_GW, O_GW, Sn_d and Zn_GW. The undoped host's Fermi surface for that many carriers comes from fine k-meshes of its primitive cell, in the same method, at 0 K, and gives the rigid bands' values. The unfolded band's shift and slope at one pair of k-points then give the values with the dopant, and those with the same carriers in a uniform background in its place. Those points lie away from the array's Bragg planes, on HSE06's surface for the nearest of 0.5, 1, 2 or 3 carriers in the cell. An ordered array also slows an orbital just by mixing in the host's states that it folds nearby, as a random alloy wouldn't. So the slope is divided by that which the same mixture of up to 14 of the nearest would have in the rigid bands. The Fermi level and the edges keep the array's repulsion between those states, except among nearly level ones, whose mean is taken. The optical mass is ne²/ε₀ωp², with ωp unscreened, so a measured plasma edge lies lower by about √ε∞. It has no enhancement by phonons. None of these functionals has the carriers' dynamical screening, which narrows a real doped crystal's gap, and only the hybrid has part of their exchange. The absorption edge is the lowest vertical transition that the carriers don't block, whether or not it's allowed, with no excitons or band tails. The band that holds no carriers is taken to shift as its edge does. The array folds host states near the conduction edge onto each other, and the dopant's self-consistent potential mixes them. The scattering potential is the root-mean-square matrix element between those that first become nearly level, about 1.09 eV from the edge and 0.60 Å⁻¹ apart, times the cell's volume. Where a second band is nearly level at the same wavevector, the mean includes the element with it too, which may be zero by symmetry. In the Born approximation the rate of scattering between them goes as its square. It isn't a mobility, and says nothing of scattering between other states. It's left out where the dopant mixes them strongly with further levels.", "known_error": "The masses missed our check against measured plasma energies: for 10 pairs of host and dopant, HSE06's median error was 32%, and the meta-GGAs' 19 to 34%. In HSE06, Mo in In₂O₃ got no mass, and counts as a miss. P in Ge was within 1%, Sn in In₂O₃ about 10% too light, C in GaAs 45% too heavy, and Nb in SrTiO₃ 65% too light. Two labs' masses for Al in ZnO themselves differ by a factor of 1.8. The rise of the absorption edge, or of the Fermi level over the valence edge, missed our check: for 10 donors in oxides and GaN, HSE06's was always above the measured one, by a median of 0.24 eV, or 82%, and the meta-GGAs' by 0.23 to 0.29 eV. It had the right order in 39 of the 41 pairs of one lab's samples that differ by over 0.05 eV. The gap's narrowing by carriers missed our check: for Si in β-Ga₂O₃ and Zn in GaAs, HSE06 gave only about 12% of that inferred from measurements, and the meta-GGAs about 5%. Which of a dopant's carriers are bound, and its own levels, weren't checked against measurements, and one dopant in a cell can't be a mixture of charge states. Mo on 6.25% of In₂O₃'s In sites has no free electrons here in HSE06, though measured Mo-doped films have 2 to 5×10²⁰ cm⁻³. In our tests on F in ZnO and Al in Si, a cutoff of 620 eV with finer grids moved the meta-GGAs' change of gap, Fermi level and mass by at most 1%. For Al in 54 atoms of Si, a finer k-mesh moved HSE06's by 3%, 1% and under 1%. The array's shape matters. For 147 dopants in two shapes of cell, scaled to one concentration, r²SCAN's change of gap differed by a median of 0.012 eV (28% of it), and for one in ten by over 0.04 eV, or more than its own size. Between two shapes of cell, for 120 donors and acceptors in r²SCAN, the dopant's effect on the Fermi level differed by a median of 0.006 eV (2% of its depth), and for one in ten by over 0.04 eV (9%). Its effect on the mass differed by under 4% of the mass for nine in ten.", "r²SCAN, a meta-GGA": {"k_mesh": "3×3×3, through Γ", "spin": "It was run without spin.", "outcome": "Each dopant gives 2 free electrons to the host's conduction band, or 1.5×10²¹ cm⁻³.", "undoped_gap_eV": 1.746, "gap_change_eV": -0.102, "conduction_edge": {"shift_eV": -0.171, "weight_kept_percent": 95, "on_the_dopant_percent": 3.6}, "valence_edge": {"shift_eV": -0.069, "weight_kept_percent": 87, "on_the_dopant_percent": 0.1}, "free_electrons": {"with_the_dopant": {"fermi_level_above_the_conduction_edge_eV": 1.403, "fermi_level_above_the_valence_edge_eV": 3.047, "absorption_edge's_rise_eV": 1.32, "optical_mass_in_electron_masses": 0.505, "unscreened_plasma_energy_eV": 2.05}, "undoped_in_a_uniform_background": {"gap_change_eV": 0.0, "fermi_level_above_the_conduction_edge_eV": 1.423, "absorption_edge's_rise_eV": 1.442, "optical_mass_in_electron_masses": 0.495, "unscreened_plasma_energy_eV": 2.07}, "undoped_with_rigid_bands": {"fermi_level_above_the_conduction_edge_eV": 1.415, "absorption_edge's_rise_eV": 1.434, "optical_mass_in_electron_masses": 0.496, "optical_mass_by_axis": {"across c": 0.457, "along c": 0.598}, "unscreened_plasma_energy_eV": 2.06, "states_at_the_fermi_level_per_eV_cm3": 2.2e+21}}, "band_at_the_fermi_surface": {"slope_over_the_undoped_band's": 0.98, "with_only_the_seven_nearest_put_down_to_the_array": 0.97, "with_the_array's_own_slowing": 0.72, "weight_kept_percent": 78, "on_the_dopant_percent": 4.6, "mostly_in_its_shell": "s", "on_the_replaced_atom_when_undoped_percent": 0.5}, "scattering_potential_for_electrons_eV_ang3": 210.0, "notes": ["The dopant's effect on the Fermi level's depth is uncertain. Against the uniform background it's -0.02 eV by the sampled k-points, but -0.11 eV by the two cells' own k-meshes, of a depth of 1.40 eV."]}, "TASK, a meta-GGA made for band gaps": {"k_mesh": "3×3×3, through Γ", "spin": "It was run without spin.", "outcome": "The dopant mixes so strongly with the host's conduction band that its electrons are neither clearly free nor clearly bound, so they are given no number, Fermi level or mass.", "undoped_gap_eV": 2.672, "gap_change_eV": -0.174, "conduction_edge": {"shift_eV": -0.242, "weight_kept_percent": 93, "on_the_dopant_percent": 5.2}, "valence_edge": {"shift_eV": -0.067, "weight_kept_percent": 89, "on_the_dopant_percent": 0.1}, "gap_between_the_cell's_filled_and_empty_bands_at_the_k_points_run_eV": 0.182}, "LAK, a meta-GGA made for gaps and bonding": {"k_mesh": "3×3×3, through Γ", "spin": "It was run without spin.", "outcome": "Each dopant gives 2 free electrons to the host's conduction band, or 1.5×10²¹ cm⁻³.", "undoped_gap_eV": 1.978, "gap_change_eV": -0.091, "conduction_edge": {"shift_eV": -0.16, "weight_kept_percent": 95, "on_the_dopant_percent": 4.1}, "valence_edge": {"shift_eV": -0.069, "weight_kept_percent": 87, "on_the_dopant_percent": 0.1}, "free_electrons": {"with_the_dopant": {"fermi_level_above_the_conduction_edge_eV": 1.375, "fermi_level_above_the_valence_edge_eV": 3.262, "absorption_edge's_rise_eV": 1.303, "optical_mass_in_electron_masses": 0.502, "unscreened_plasma_energy_eV": 2.05}, "undoped_in_a_uniform_background": {"gap_change_eV": 0.02, "fermi_level_above_the_conduction_edge_eV": 1.39, "absorption_edge's_rise_eV": 1.43, "optical_mass_in_electron_masses": 0.494, "unscreened_plasma_energy_eV": 2.07}, "undoped_with_rigid_bands": {"fermi_level_above_the_conduction_edge_eV": 1.387, "absorption_edge's_rise_eV": 1.406, "optical_mass_in_electron_masses": 0.495, "optical_mass_by_axis": {"across c": 0.456, "along c": 0.596}, "unscreened_plasma_energy_eV": 2.07, "states_at_the_fermi_level_per_eV_cm3": 2.2e+21}}, "band_at_the_fermi_surface": {"slope_over_the_undoped_band's": 0.99, "with_only_the_seven_nearest_put_down_to_the_array": 0.97, "with_the_array's_own_slowing": 0.72, "weight_kept_percent": 78, "on_the_dopant_percent": 4.8, "mostly_in_its_shell": "s", "on_the_replaced_atom_when_undoped_percent": 0.5}, "scattering_potential_for_electrons_eV_ang3": 210.0, "notes": ["The dopant's effect on the Fermi level's depth is uncertain. Against the uniform background it's -0.02 eV by the sampled k-points, but -0.11 eV by the two cells' own k-meshes, of a depth of 1.38 eV."]}, "no_result": {"HSE06": "It wasn't run in this cell."}, "agreement": "The methods that give one agree on the number of free carriers. At the undoped lattice the gap narrows in r²SCAN, TASK and LAK. Against the rigid bands', the optical mass changes by no more than 8% in r²SCAN and LAK."}, "run_times": ["PBEsol relaxation of a doped cell in VASP, 12 runs (28 to 63 atoms): 49 to 714 s each on 8 vCPUs (AMD EPYC, Intel Xeon).", "r²SCAN relaxation of a doped cell in VASP, 11 runs (28 to 112 atoms): 1,124 to 4,228 s each on 32 vCPUs (AMD EPYC, Intel Xeon).", "r²SCAN relaxation of a doped cell in VASP, 5 runs (28 atoms): 301 to 3,865 s each on 16 vCPUs (AMD EPYC, Intel Xeon).", "r²SCAN relaxation of a doped cell in VASP (28 atoms): 1,306 s on 8 vCPUs (Intel Xeon).", "r²SCAN bands of the doped cell in VASP (112 atoms): 2,323 s on 32 vCPUs (AMD EPYC).", "r²SCAN bands of the undoped cell in VASP (112 atoms): 1,298 s on 32 vCPUs (AMD EPYC).", "r²SCAN bands of the undoped cell with carriers in a uniform background in VASP (112 atoms): 1,754 s on 32 vCPUs (AMD EPYC).", "TASK bands of the doped cell in VASP (112 atoms): 2,383 s on 32 vCPUs (AMD EPYC).", "TASK bands of the undoped cell in VASP (112 atoms): 2,942 s on 32 vCPUs (AMD EPYC).", "TASK bands of the undoped cell with carriers in a uniform background in VASP (112 atoms): 4,669 s on 32 vCPUs (AMD EPYC).", "LAK bands of the doped cell in VASP (112 atoms): 2,046 s on 32 vCPUs (AMD EPYC).", "LAK bands of the undoped cell in VASP (112 atoms): 1,909 s on 32 vCPUs (AMD EPYC).", "LAK bands of the undoped cell with carriers in a uniform background in VASP (112 atoms): 1,842 s on 32 vCPUs (AMD EPYC).", "r²SCAN stress of the doped cell in VASP (112 atoms): 1,659 s on 32 vCPUs (AMD EPYC).", "r²SCAN stress of the undoped cell in VASP (112 atoms): 1,818 s on 32 vCPUs (AMD EPYC)."]}